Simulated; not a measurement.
{"formula": "Ti3Pt", "space_group": "Pm-3n", "property": "plasma frequency and Fermi velocity", "method": {"name": "r²SCAN", "program": "The DFT code and BoltzTraP2 26.3.1", "known_error": "In our tests on 28 metals, its plasma frequencies missed the measured ones by 13% in the median and were mostly too high, most of all in the magnets Fe and FeSn, at 1.7 and 2.6 times the measured."}, "notes": ["BoltzTraP2 interpolated the bands from 392 irreducible k-points. The sums over the Fermi surface are at 300 K, without spin–orbit coupling, averaged over magnetic domains. The plasma frequency is Drude's, unscreened. All electrons are taken to have one mean free path λ, which isn't calculated. Correlations that make electrons heavier are left out.", "These are the figures of the magnetic order that is given, and can change much with that order."], "caution": "The crystal's structure or ground state is in some doubt; see the notes after the results.", "values": {"plasma_frequency_eV": 3.15, "rms_fermi_velocity_1e5_m_per_s": 2.9, "resistivity_times_mean_free_path_1e-16_ohm_m2": 15.3, "spin_polarisation_of_current_percent": 14}, "structure": {"cell": {"a": 5.034}, "sites": [["Ti", "6c", 0.25, 0, 0.5], ["Pt", "2a", 0, 0, 0]], "relaxed_in": "r²SCAN", "starting_structure": "a measured one from the Crystallography Open Database"}, "ground_state": {"method": "r²SCAN", "program": "dft", "energy_above_hull_meV_per_atom": 0, "magnetic_order": "ferrimagnetic", "kind_of_order_is_decided_in_this_method": false}, "notes_on_the_results": {"notes": ["The mean plasma frequency is 2.38 eV for the majority spin and 2.07 eV for the minority spin, which add in squares. In these sums the two spins have 0.38 and 0.34 states per eV and atom, with root-mean-square velocities of 3.00 and 2.79 × 10⁵ m/s. With one relaxation time, the current's spin polarisation is 14%, in favour of the majority spin.", "The remaining notes are on the crystal's structure and ground state.", "The magnetic order is undecided, since the lowest states are too close to rank with confidence. DFT often gives a metal weak moments that the real one lacks, so this one's may not be real."]}, "run_times": {"this_property": ["r²SCAN single point with band energies, 5 runs (8 atoms, 686 k-points, spin-polarised): from 14 s (bands at 150 k-points) to 35 s (bands at 320 k-points) on 16 vCPUs, summing to 2.0 min.", "BoltzTraP2, band interpolation and Boltzmann transport, 3 runs (8 atoms): from 7 s (16 bands, 75 irreducible k-points) to 9 s (16 bands, 392 irreducible k-points) on 4 vCPUs (AMD EPYC), summing to 23 s.", "Together these used 34 vCPU-minutes."]}}